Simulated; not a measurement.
{"formula": "SrCa2Ag", "space_group": "Pnma", "property": "relaxed structure and formation energy", "method": {"name": "r²SCAN", "program": "dft", "known_error": "On alloys and other crystals with few anions or none in our tests, it missed measured formation enthalpies by 0.05 eV per atom and volumes by 1.5% on average. Its competing phases and elements may have used any of our builds. Put on one zero, their energies agreed within 0.13 meV per atom in nine of ten, but about one magnetic run in fifty ended in another state."}, "notes": ["A learned potential took the relaxation's first steps, and DFT finished it. No distortion of lower symmetry was looked for, except any that an order of spins or orbitals brings, so the crystal may be unstable against one.", "The hull is built from a list of measured and predicted phases of these elements, in the same method. Most of those were relaxed by a learned potential and then loosely by DFT, which in a few left the potential's cell as it was.", "In our tests the cohesive energies of 22 transition metals missed by 0.4 eV per atom on average, and a compound carries its elements' errors in proportion.", "The states at the Fermi level are averaged over about 0.1 eV.", "The formation energy is relative to fcc Sr (ferromagnetic in r²SCAN, unlike the real metal; the moments lower that metal by about 8 meV per Sr atom), fcc Ca and fcc Ag."], "caution": "Some of these results are doubtful; see the notes after them.", "structure": {"cell": {"a": 8.26, "b": 10.332, "c": 6.898}, "sites": [["Sr", "4c", 0.0326, 0.25, 0.1292], ["Ca", "8d", 0.1732, 0.0629, 0.6524], ["Ag", "4c", 0.3823, 0.25, 0.9208]], "relaxed_in": "r²SCAN", "before_relaxation": {"source": "a calculated one from the Alexandria database", "space_group": "Pnma", "cell": {"a": 8.456, "b": 10.14, "c": 6.828}, "sites": [["Sr", "4c", 0.0318, 0.25, 0.125], ["Ca", "8d", 0.1753, 0.0603, 0.6457], ["Ag", "4c", 0.3832, 0.25, 0.9206]]}}, "values": {"formation_energy_eV_per_atom": -0.162, "energy_above_hull_meV_per_atom": 12, "cohesive_energy_eV_per_atom": 2.37, "band_gap_eV": 0.0, "states_at_fermi_level_per_eV_per_atom": 0.76, "unenhanced_sommerfeld_coefficient_mJ_per_K2_per_mol_of_atoms": 1.78, "density_g_per_cm3": 3.11, "volume_Å3_per_atom": 36.8, "magnetic_order": "ferromagnetic", "kind_of_order_is_decided_in_this_method": false, "net_moment_μB_per_formula_unit": 0.47, "dimensions_of_bonding": 3, "is_polar": false, "nearest_neighbours_Å": {"Ca–Ag": 3.13, "Sr–Ag": 3.23}, "neighbours": {"Sr": "3 Ag (1 at 3.23, 1 at 3.34 and 1 at 3.99 Å, the nearest two 138° apart) and 8 Ca at 3.95 to 4.05 Å", "Ca": "3 Ag (1 at 3.13, 1 at 3.19 and 1 at 3.64 Å, the nearest two 98° apart), 4 Ca (1 at 3.78, 1 at 3.87 and 2 at 3.90 Å) and 4 Sr at 3.95 to 4.05 Å", "Ag": "6 Ca (2 at 3.13, 2 at 3.19 and 2 at 3.64 Å) and 3 Sr (1 at 3.23, 1 at 3.34 and 1 at 3.99 Å)"}, "lowest_mixture_of_other_formulas": [{"formula": "Ca5Ag3", "space_group": "I4/mcm", "share_of_atoms": 0.667, "formation_energy_eV_per_atom": -0.257, "structure_is_from": "the Materials Project"}, {"formula": "Sr2Ca", "space_group": "P-3m1", "share_of_atoms": 0.25, "formation_energy_eV_per_atom": -0.01, "structure_is_from": "our own calculations"}, {"formula": "Sr", "share_of_atoms": 0.083}], "energy_above_that_mixture_meV_per_atom": 12}, "notes_on_the_results": {"notes": ["Another structure of this formula, one from Alexandria in space group Cmcm, lies 4 meV per atom above the crystal, which counts as a tie, and has nearly the same volume.", "The magnetic order is undecided, since a rougher run with opposed spins, which are slight within the atomic spheres, ended near or below parallel spins and wasn't followed up. DFT often gives a metal weak moments that the real one lacks, so this one's may not be real."]}, "run_times": {"relaxation_and_ground_state": ["The learned potential PET-MAD, first guess at the structure, which DFT may not use (16 atoms): 10 s on 4 vCPUs (AMD EPYC).", "r²SCAN single point, 2 runs (16 atoms): 46 s (72 k-points, light settings) and 3.0 min (24 k-points, spin-polarised) on 4 vCPUs (Intel Xeon).", "r²SCAN single point, 8 runs (spin-polarised, light settings): from 21 s (16 atoms, 72 k-points) to 1.9 min (32 atoms, 32 k-points) on 16 vCPUs, summing to 8.1 min.", "r²SCAN relaxation, 4 runs (16 atoms): from 22 s (72 k-points, 6 steps) to 98 s (144 k-points, spin-polarised, 4 steps) on 16 vCPUs (AMD EPYC), summing to 3.4 min.", "r²SCAN single point with band energies (16 atoms, 144 k-points, bands at 95 k-points, spin-polarised): 93 s on 16 vCPUs (AMD EPYC).", "Together these used 3.8 vCPU-hours."]}}